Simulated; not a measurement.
{"molecule": "MnBr(CO)", "what": "How bromo(carbonyl)manganese ionises, takes up an electron and breaks into ions, in the gas", "formula": "CBrMnO", "ligands": {"CO": "carbonyl"}, "about": "Each species is calculated as one molecule in vacuum, in its lowest form found. Molecules are chosen to fill series, and some have never been made.", "series": ["The ions of MBr(CO), in the gas", "The ions of Mn(CO)X, in the gas", "The ions of MnBr(CO)ₙ, in the gas", "Ions by the loss of Br from MBr(CO), in the gas", "Ions by the loss of X from Mn(CO)X, in the gas", "Ions by the loss of Br from MnBr(CO)ₙ, in the gas", "Ions by the loss of CO from MBr(CO), in the gas", "Ions by the loss of CO from Mn(CO)X, in the gas", "Ions by the loss of CO from MnBr(CO)ₙ, in the gas"], "method": {"program": "PySCF 2.15.1, with density fitting. Our own code converges most of its orbitals, by direct minimisation, moves the atoms, and does some of its sums in a faster order.", "structures": "Relaxed in ωB97X-D3(BJ) and def2-TZVP (def2-SVP on C and H past 12 atoms), with core potentials beyond Kr, and with diffuse s and p functions for an anion. Differences of its forces gave the harmonic vibrations. Hirshfeld's charges and spins rest on spherical, spin-restricted Hartree–Fock atoms in their ground configurations, with fractional fillings.", "search": "A neutral's shapes, conformers and spins were searched with the learned potential OrbMol-v2, and then with DFT. Each ion was relaxed in its likely spins, first in def2-SVP, from the neutral's structure, from forms that the potential proposed and, with up to 8 atoms, from stretched and bent ones. It's the lowest form that any start reached, even if its bonds changed. Other isomers weren't searched for, and may lie lower. For Mn(CO)⁺ and Mn(CO)⁻, a low form with other bonds that the search had passed over was then tried in ωB97M-V. Whatever its spin, such a further form is given only if, with the shared terms, it's over 0.05 eV below the first in ωB97M-V, and below it in another functional too.", "energies": "Differences of single points on those structures, with all electrons and scalar relativity (X2C), in x2c-TZVPPall with diffuse s, p and d functions (on H, x2c-TZVPall with a diffuse s). Each electronic state is the lowest found in ωB97X-D3(BJ), and the other methods start from it. Open shells are unrestricted, and so is a singlet where that was found to lower it. The main method is ωB97M-V, whose VV10 term is added after convergence, and B2GP-PLYP is a double hybrid. Each species has the spin that is lowest in ωB97M-V, unless all three other functionals put another lower. PBE0, and r²SCAN more so, tend to spread a hole or an extra electron too widely, which makes such ions too stable. An anion counts only if it holds its electron, in ωB97M-V and at its own structure, since the energy of one that doesn't depends on the basis.", "CCSD(T)": "On BHandHLYP's determinant of the same state, in x2c-QZVPPall with diffuse s to f functions (on H, x2c-TZVPPall with diffuse s and p). The empty orbitals are cut to the natural ones with fillings over about 10⁻⁴, and MP2 adds the rest. The valence is correlated, with the outer core of groups 1 to 12 and the filled d shell of groups 13 and 14. It isn't extrapolated to a complete basis.", "shared_terms": "Every method's value includes the same spin–orbit shift, from two-component X2C with Boettger's screening, in a split-valence basis, with 30% exact and 70% non-collinear Slater exchange, whose spin part is scaled where a transition metal's spin would otherwise change. In tests that scaling itself lowered a state by up to 0.14 eV (2% of an ionisation energy), and which states had it isn't recorded. The shift can also miss much of a degenerate level's lowering, which matters most in small radicals of heavy metals. Adiabatic values and thresholds are for 0 K, with the same unscaled zero-point energies. Vertical ones have none. An affinity is positive where the anion lies below the neutral.", "neutrals_whose_search_was_refined_in_PBE0-D3(BJ)_in_dft": ["MnBr", "CO"]}, "checks_against_measurements": ["On 24 measured vertical ionisation energies of transition metals' compounds (d⁰ and d¹⁰ halides and oxides, metallocenes and two carbonyls), ωB97M-V is off by a mean of 0.22 eV (2.3%), which passes the limit of 5% that was set beforehand, as do its trends. It had no case like this one, so this counts as unchecked.", "On 23 measured adiabatic ionisation energies of transition metals' compounds (small oxides, carbonyls, Cp compounds and three monofluorides), ωB97M-V is off by a mean of 0.22 eV (2.9%), which passes the limit of 5% that was set beforehand, as do its trends. It had no case like this one, so this counts as unchecked.", "On 36 measured adiabatic electron affinities of transition metals' compounds (mostly oxides and carbonyls, with only two halides), ωB97M-V is off by a mean of 0.20 eV (9.8%), which passes the limit of 12% that was set beforehand, as do its trends. It had no case like this one, so this counts as unchecked.", "On 14 measured vertical detachment energies (two thirds of them of metal halides' closed-shell anions), ωB97M-V is off by a mean of 0.13 eV (2.7%), but that is too few to judge. It gave no value for 1 more. Its mean signed error is -2.0%, and its largest is 0.22 eV. Its differences between related molecules are 17% off, and 5 of the 5 that are clearly not zero have the right sign. The other methods' mean errors are PBE0-D3(BJ) 11.1% on 14, r²SCAN-D4 15.0% on 14, B2GP-PLYP-D3(BJ) 5.4% on 14, CCSD(T) 1.2% on 14.", "On 16 measured thresholds of dissociative ionisation (of halomethanes, three hydrides and three carbonyls), ωB97M-V is off by a mean of 0.25 eV (2.1%), which passes the limit of 3% that was set beforehand, as do its trends. It had no case like this one, so this counts as unchecked.", "Vertical affinities and the other thresholds have no check of their own."], "check_of_the_search": "120 of these molecules, of up to 25 atoms, were drawn at random and calculated again from other starts, with twice the search. Of 63 main-group ones, 59 kept their ionisation energies and adiabatic affinity within 0.05 eV (about 0.5% of an ionisation energy), and in 1 a value changed by over 0.2 eV or only one search found the ion. Of 57 with a transition metal, 54 kept their ionisation energies and adiabatic affinity within 0.05 eV (about 0.5% of an ionisation energy), and in none a value changed by over 0.2 eV or only one search found the ion.", "check_in_a_second_code": "Psi4 1.11 repeated ωB97M-V's single points for 56 small molecules drawn at random, from its own first guess and with no search for the electronic state. Of 99 adiabatic ionisation energies and affinities, 88 agree within 0.02 eV (about 0.2% of an ionisation energy, or 1% of an affinity), and 9 differ by over 0.1 eV. In 8 of those Psi4's total energies are the higher, as they would be if it stopped in a higher state. The median difference is 0.3 meV. ", "doubts": ["Some of these results are doubtful; see the notes after them."], "ionisation": {"vertical_ionisation_energy": {"eV": {"ωB97M-V": 7.64, "PBE0-D3(BJ)": 7.69, "r²SCAN-D4": 7.75, "B2GP-PLYP-D3(BJ)": 7.3, "CCSD(T)": 7.39}, "agreement": "They agree on its sign, and span 0.45 eV (6% of ωB97M-V's).", "of_which_eV": {"spin–orbit": 0.0}}, "adiabatic_ionisation_energy": {"eV": {"ωB97M-V": 7.1, "PBE0-D3(BJ)": 7.23, "r²SCAN-D4": 7.43, "B2GP-PLYP-D3(BJ)": 6.79, "CCSD(T)": 6.92}, "agreement": "They agree on its sign, and span 0.64 eV (9% of ωB97M-V's).", "of_which_eV": {"zero-point": 0.0, "spin–orbit": 0.0}}, "the_ion's_relaxation_from_the_neutral's_structure_in_ωB97M-V_eV": -0.55, "the_orbital_that_is_emptied_in_ωB97M-V": {"percent_on": {"Mn 3d": 44, "C 2p": 30, "O 2p": 17, "Br 4p": 4, "beyond the free atoms' filled and partly filled shells": 5}, "rms_radius_Å": 1.6, "without_that_electron_it_is_a": "sextet"}}, "attachment": {"vertical_electron_affinity": {"eV": {"ωB97M-V": 1.22, "PBE0-D3(BJ)": 1.0, "r²SCAN-D4": 1.19, "B2GP-PLYP-D3(BJ)": 1.05, "CCSD(T)": 1.15}, "agreement": "They agree on its sign, and span 0.22 eV (18% of ωB97M-V's).", "of_which_eV": {"spin–orbit": 0.0}}, "adiabatic_electron_affinity": {"eV": {"ωB97M-V": 1.15, "PBE0-D3(BJ)": 1.28, "r²SCAN-D4": 1.53, "B2GP-PLYP-D3(BJ)": 1.11, "CCSD(T)": 1.31}, "agreement": "They agree on its sign, and span 0.42 eV (37% of ωB97M-V's).", "of_which_eV": {"zero-point": 0.01, "spin–orbit": 0.0}}, "anion's_vertical_detachment_energy": {"eV": {"ωB97M-V": 1.49, "PBE0-D3(BJ)": 1.59, "r²SCAN-D4": 1.76, "B2GP-PLYP-D3(BJ)": 1.39, "CCSD(T)": 1.54}, "agreement": "They agree on its sign, and span 0.37 eV (25% of ωB97M-V's).", "of_which_eV": {"spin–orbit": 0.0}}, "the_ion's_relaxation_from_the_neutral's_structure_in_ωB97M-V_eV": 0.08, "the_extra_electron's_orbital_in_the_relaxed_anion_in_ωB97M-V": {"percent_on": {"Mn 3d": 40, "C 2p": 33, "O 2p": 21, "beyond the free atoms' filled and partly filled shells": 6}, "rms_radius_Å": 1.6, "without_that_electron_it_is_a": "quintet"}}, "breaking": {"a_threshold_is": "The least energy that an electron has to bring, for two parts at rest in their lowest forms. An ion can appear later than that, since no barrier or rate of breaking is calculated, and attachment happens only at the molecule's resonances, which aren't calculated either. A negative threshold means that the step gives out energy. To break a bond into neutrals or an ion pair, an electron usually has to excite the molecule first, which can take several eV more than the energy given. Only the breaks that are listed were calculated, and another, such as one within a ligand or the loss of H2 or HX, may need less.", "breaks": [{"parts": [{"species": "Mn(CO)", "name": "carbonylmanganese", "spins": {"Mn(CO)": "sextet", "Mn(CO)⁺": "septet", "Mn(CO)⁻": "quintet"}, "in_ωB97M-V_eV": {"adiabatic ionisation energy": 7.12, "adiabatic electron affinity, to Mn(CO)⁻ (rearranged)": 0.16}, "notes": ["Mn(CO) has its CO only loosely held, 4.1 Å from Mn at the nearest, with no true bond.", "Mn(CO)⁻ has 1 new Mn–C contact at a bonding distance (2.06 Å)."]}, {"species": "Br", "name": "bromine atom", "spins": {"Br": "doublet", "Br⁺": "triplet", "Br⁻": "singlet"}, "in_ωB97M-V_eV": {"adiabatic ionisation energy": 11.71, "adiabatic electron affinity": 3.23}}], "thresholds": [{"bond dissociation energy at 0 K": "MnBr(CO) → Mn(CO) + Br", "eV": {"ωB97M-V": 3.27, "PBE0-D3(BJ)": 3.91, "r²SCAN-D4": 4.48, "B2GP-PLYP-D3(BJ)": 3.14, "CCSD(T)": 3.25}, "agreement": "They agree on its sign, and span 1.34 eV (41% of ωB97M-V's).", "of_which_eV": {"zero-point": -0.08, "spin–orbit": -0.15}}, {"dissociative ionisation": "e⁻ + MnBr(CO) → Mn(CO)⁺ + Br + 2 e⁻", "eV": {"ωB97M-V": 10.39, "PBE0-D3(BJ)": 10.52, "r²SCAN-D4": 10.89, "B2GP-PLYP-D3(BJ)": 9.97, "CCSD(T)": 10.18}, "agreement": "They agree on its sign, and span 0.92 eV (9% of ωB97M-V's).", "of_which_eV": {"zero-point": -0.05, "spin–orbit": -0.15}}, {"dissociative ionisation": "e⁻ + MnBr(CO) → Mn(CO) + Br⁺ + 2 e⁻", "eV": {"ωB97M-V": 14.98, "PBE0-D3(BJ)": 15.66, "r²SCAN-D4": 16.29, "B2GP-PLYP-D3(BJ)": 14.81, "CCSD(T)": 14.92}, "agreement": "They agree on its sign, and span 1.48 eV (10% of ωB97M-V's).", "of_which_eV": {"zero-point": -0.08, "spin–orbit": -0.2}}, {"dissociative attachment": "e⁻ + MnBr(CO) → Mn(CO)⁻ (rearranged) + Br", "eV": {"ωB97M-V": 3.11, "PBE0-D3(BJ)": 3.35, "r²SCAN-D4": 3.5, "B2GP-PLYP-D3(BJ)": 3.13, "CCSD(T)": 3.11}, "agreement": "They agree on its sign, and span 0.39 eV (13% of ωB97M-V's).", "of_which_eV": {"zero-point": -0.06, "spin–orbit": -0.15}}, {"dissociative attachment": "e⁻ + MnBr(CO) → Mn(CO) + Br⁻", "eV": {"ωB97M-V": 0.04, "PBE0-D3(BJ)": 0.65, "r²SCAN-D4": 1.15, "B2GP-PLYP-D3(BJ)": -0.1, "CCSD(T)": -0.01}, "agreement": "They disagree on its sign, and span 1.25 eV.", "of_which_eV": {"zero-point": -0.08, "spin–orbit": 0.0}}, {"ion pair": "e⁻ + MnBr(CO) → Mn(CO)⁺ + Br⁻ + e⁻", "eV": {"ωB97M-V": 7.16, "PBE0-D3(BJ)": 7.25, "r²SCAN-D4": 7.56, "B2GP-PLYP-D3(BJ)": 6.74, "CCSD(T)": 6.92}, "agreement": "They agree on its sign, and span 0.82 eV (11% of ωB97M-V's).", "of_which_eV": {"zero-point": -0.05, "spin–orbit": 0.0}}]}, {"parts": [{"species": "MnBr", "name": "manganese monobromide", "spins": {"MnBr": "septet", "MnBr⁺": "sextet", "MnBr⁻": "sextet"}, "in_ωB97M-V_eV": {"adiabatic ionisation energy": 7.66, "adiabatic electron affinity": 1.62}}, {"species": "CO", "name": "carbon monoxide", "spins": {"CO": "singlet", "CO⁺": "doublet"}, "in_ωB97M-V_eV": {"adiabatic ionisation energy": 14.21}, "notes": ["No form of CO⁻ was found that holds its electron and lies less than 1 eV above CO, in ωB97X-D3(BJ) and without zero-point energy."]}], "thresholds": [{"bond dissociation energy at 0 K": "MnBr(CO) → MnBr + CO", "eV": {"ωB97M-V": 0.61, "PBE0-D3(BJ)": 0.74, "r²SCAN-D4": 0.95, "B2GP-PLYP-D3(BJ)": 0.29, "CCSD(T)": 0.38}, "agreement": "They agree on its sign, and span 0.66 eV (108% of ωB97M-V's).", "of_which_eV": {"zero-point": -0.07, "spin–orbit": 0.0}}, {"dissociative ionisation": "e⁻ + MnBr(CO) → MnBr⁺ + CO + 2 e⁻", "eV": {"ωB97M-V": 8.27, "PBE0-D3(BJ)": 8.49, "r²SCAN-D4": 8.77, "B2GP-PLYP-D3(BJ)": 8.03, "CCSD(T)": 8.18}, "agreement": "They agree on its sign, and span 0.74 eV (9% of ωB97M-V's).", "of_which_eV": {"zero-point": -0.06, "spin–orbit": -0.01}}, {"dissociative ionisation": "e⁻ + MnBr(CO) → MnBr + CO⁺ + 2 e⁻", "eV": {"ωB97M-V": 14.82, "PBE0-D3(BJ)": 14.72, "r²SCAN-D4": 14.79, "B2GP-PLYP-D3(BJ)": 14.32, "CCSD(T)": 14.38}, "agreement": "They agree on its sign, and span 0.50 eV (3% of ωB97M-V's).", "of_which_eV": {"zero-point": -0.06, "spin–orbit": 0.0}}, {"dissociative attachment": "e⁻ + MnBr(CO) → MnBr⁻ + CO", "eV": {"ωB97M-V": -1.01, "PBE0-D3(BJ)": -0.54, "r²SCAN-D4": -0.21, "B2GP-PLYP-D3(BJ)": -1.15, "CCSD(T)": -1.11}, "agreement": "They agree on its sign, and span 0.94 eV (93% of ωB97M-V's).", "of_which_eV": {"zero-point": -0.08, "spin–orbit": 0.0}}, {"ion pair": "e⁻ + MnBr(CO) → MnBr⁻ + CO⁺ + e⁻", "eV": {"ωB97M-V": 13.21, "PBE0-D3(BJ)": 13.44, "r²SCAN-D4": 13.62, "B2GP-PLYP-D3(BJ)": 12.88, "CCSD(T)": 12.89}, "agreement": "They agree on its sign, and span 0.74 eV (6% of ωB97M-V's).", "of_which_eV": {"zero-point": -0.07, "spin–orbit": 0.0}}]}], "notes": ["In ωB97M-V the lowest dissociative ionisation here is e⁻ + MnBr(CO) → MnBr⁺ + CO + 2 e⁻, at 8.27 eV. It's the lowest in the other methods too.", "In ωB97M-V the lowest dissociative attachment here is e⁻ + MnBr(CO) → MnBr⁻ + CO, at -1.01 eV. It's the lowest in the other methods too."]}, "structures": [{"species": "MnBr(CO)", "spin": "quintet", "⟨S²⟩_in_ωB97M-V": 6.35, "spins_relaxed": ["singlet", "triplet", "quintet"], "starts_relaxed": {"by the learned potential": 46, "by DFT": 15}, "in_ωB97X-D3(BJ)": {"parts": [{"part": "Mn", "count": 1, "Hirshfeld_charge_e": 0.38, "Hirshfeld_spin": 4.19}, {"part": "Br", "count": 1, "distances_Å": {"Mn–Br": 2.334}, "Hirshfeld_charge_e": -0.3, "Hirshfeld_spin": 0.08}, {"part": "CO", "count": 1, "distances_Å": {"Mn–C": 1.928}, "Hirshfeld_charge_e": -0.08, "Hirshfeld_spin": -0.27}], "angles_degrees": {"Br–Mn–C": [180]}, "zero_point_energy_eV": 0.224, "harmonic_wavenumbers_cm⁻¹": "50 54 264 310 362 480 2085", "atoms_Å": "Mn 0.000 0.000 0.000; Br -1.437 -1.731 -0.620; C 1.179 1.438 0.511; O 1.881 2.292 0.817"}}, {"species": "MnBr(CO)⁺", "spin": "sextet", "⟨S²⟩_in_ωB97M-V": 8.76, "spins_relaxed": ["doublet", "quartet", "sextet"], "starts_relaxed": {"by the learned potential": 32, "by DFT": 8}, "in_ωB97X-D3(BJ)": {"parts": [{"part": "Mn", "count": 1, "Hirshfeld_charge_e": 0.75, "Hirshfeld_spin": 4.75}, {"part": "Br", "count": 1, "distances_Å": {"Mn–Br": 2.244}, "Hirshfeld_charge_e": -0.07, "Hirshfeld_spin": 0.19}, {"part": "CO", "count": 1, "distances_Å": {"Mn–C": 2.252}, "Hirshfeld_charge_e": 0.31, "Hirshfeld_spin": 0.07}], "angles_degrees": {"Br–Mn–C": [179]}, "zero_point_energy_eV": 0.221, "harmonic_wavenumbers_cm⁻¹": "35 37 217 254 258 398 2366", "atoms_Å": "Mn 0.000 0.000 0.000; Br -1.307 -1.641 -0.797; C 1.314 1.655 0.779; O 1.963 2.473 1.161"}}, {"species": "MnBr(CO)⁻", "spin": "quartet", "⟨S²⟩_in_ωB97M-V": 4.56, "spins_relaxed": ["doublet", "quartet", "sextet"], "starts_relaxed": {"by the learned potential": 32, "by DFT": 11}, "in_ωB97X-D3(BJ)": {"parts": [{"part": "Mn", "count": 1, "Hirshfeld_charge_e": 0.02, "Hirshfeld_spin": 3.67}, {"part": "Br", "count": 1, "distances_Å": {"Mn–Br": 2.428}, "Hirshfeld_charge_e": -0.46, "Hirshfeld_spin": 0.07}, {"part": "CO", "count": 1, "distances_Å": {"Mn–C": 1.788}, "Hirshfeld_charge_e": -0.57, "Hirshfeld_spin": -0.74}], "angles_degrees": {"Br–Mn–C": [180]}, "zero_point_energy_eV": 0.216, "harmonic_wavenumbers_cm⁻¹": "68 68 224 394 395 536 1803", "atoms_Å": "Mn 0.000 0.000 0.000; Br 0.965 1.572 1.579; C -0.707 -1.159 -1.164; O -1.179 -1.938 -1.945"}}], "notes_on_the_results": {"doubts": ["ωB97M-V is 0.44 eV from CCSD(T) for e⁻ + MnBr(CO) → MnBr + CO⁺ + 2 e⁻, so the main value is unsure.", "In the reference determinant of CCSD(T), MnBr(CO) is a mixture of spins (⟨S²⟩ is 6.61, against 6.00 for a pure quintet), which makes CCSD(T) and B2GP-PLYP-D3(BJ) less sure.", "In ωB97M-V, MnBr(CO)⁻ is a mixture of spins (⟨S²⟩ is 4.56, against 3.75 for a pure quartet), and no energy is corrected for that.", "In ωB97M-V, Mn(CO)⁻ is a mixture of spins (⟨S²⟩ is 6.78, against 6.00 for a pure quintet), and no energy is corrected for that.", "In ωB97M-V, MnBr(CO)⁻ at the neutral's structure is a mixture of spins (⟨S²⟩ is 4.55, against 3.75 for a pure quartet), and no energy is corrected for that.", "In the reference determinant of CCSD(T), MnBr(CO) at the anion's structure is a mixture of spins (⟨S²⟩ is 6.58, against 6.00 for a pure quintet), which makes CCSD(T) and B2GP-PLYP-D3(BJ) less sure.", "In ωB97M-V the relaxed MnBr(CO)⁻ is 0.08 eV higher than at the neutral's structure, so it isn't that method's lowest form."]}, "run_times": ["search over shapes, conformers and spins, with the learned potential OrbMol-v2, 2 runs (3 to 4 atoms): 12 to 26 s each on 4 vCPUs (AMD EPYC).", "ωB97X-D3(BJ) relaxations of a neutral species, with its vibrations, and its single points in four functionals and with spin–orbit coupling, and its ions at that structure, its Hartree–Fock orbitals and its dipole in small fields, in PySCF, 5 runs (1 to 4 atoms): 18 to 1,386 s each on 4 vCPUs (AMD EPYC).", "CCSD(T) in a quadruple-zeta basis, in PySCF, 12 runs (2 to 4 atoms): 55 to 865 s each on 8 vCPUs (AMD EPYC).", "search over the ions' shapes, conformers and spins, with the learned potential OrbMol-v2, 2 runs (3 to 4 atoms): 26 to 31 s each on 4 vCPUs (AMD EPYC).", "ωB97X-D3(BJ) relaxations of a cation, with its vibrations, and its single points in four functionals and with spin–orbit coupling, in PySCF, 5 runs (1 to 4 atoms): 17 to 563 s each on 4 vCPUs (AMD EPYC).", "ωB97X-D3(BJ) relaxations of an anion, with its vibrations, and its single points in four functionals and with spin–orbit coupling, in PySCF, 4 runs (1 to 4 atoms): 22 to 713 s each on 4 vCPUs (AMD EPYC).", "ωB97X-D3(BJ) relaxations of a cation, with a single point in ωB97M-V, in PySCF (3 atoms): 25 s on 4 vCPUs (AMD EPYC).", "ωB97X-D3(BJ) relaxations of an anion, with a single point in ωB97M-V, in PySCF (3 atoms): 34 s on 4 vCPUs (AMD EPYC).", "CCSD(T) in a quadruple-zeta basis, in PySCF, 5 runs (1 to 2 atoms): 7 to 16 s each on 4 vCPUs (AMD EPYC).", "ωB97X-D3(BJ) relaxations of an anion, in PySCF (2 atoms): 14 s on 4 vCPUs (AMD EPYC)."]}